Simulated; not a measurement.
{"formula": "NaFe2Br8", "space_group": "P-1", "property": "Bader charges", "method": {"name": "r²SCAN+U+rVV10 (U = 2.5 eV on Fe), with Bader's analysis of the density", "program": "our DFT code", "known_error": "In our tests on over 100 crystals, our DFT code's and VASP's mean charges of an element differed by 0.01 e in the median, and by about 0.3 e at most, in perchlorates, where our DFT code's match a calculation with all the electrons."}, "notes": ["Sites are numbered by element in the order of the structure's list, and are given only where an element's atoms differ by 0.05 e or more.", "A Bader charge is not an oxidation state: in a salt it's usually smaller, and in an alloy it also counts how the atoms share the space.", "Our own script averages the atoms' charges, and gives any maximum of the density on a bond between two like atoms of a non-metal or metalloid to those atoms.", "The remaining notes are on the crystal's structure and ground state.", "In our tests on five chlorides and bromides, the gap in r²SCAN with a U was up to 1.5 eV too narrow.", "r²SCAN+U+rVV10 can choose the wrong magnetic order, or give one to a crystal that really has none."], "caution": "The crystal's structure or ground state is in some doubt; see the notes after the results.", "values": {"mean_charges_e": {"Na": 0.88, "Fe": 1.4, "Br": -0.46}, "charges_of_unlike_sites_e": {"Br1": -0.25, "Br2": -0.53, "Br3": -0.53, "Br4": -0.54}, "mean_basin_volumes_Å3": {"Na": 9.9, "Fe": 12.3, "Br": 39.3}}, "structure": {"cell": {"a": 6.566, "b": 6.614, "c": 8.238, "alpha": 90.85, "beta": 96.49, "gamma": 100.51}, "sites": [["Na", "1a", 0, 0, 0], ["Fe", "2i", 0.35, 0.8218, 0.7326], ["Br", "2i", 0.1772, 0.6519, 0.4817], ["Br", "2i", 0.2318, 0.6554, 0.9607], ["Br", "2i", 0.277, 0.1537, 0.7453], ["Br", "2i", 0.2965, 0.1779, 0.2808]], "relaxed_in": "r²SCAN+U+rVV10 (U = 2.5 eV on Fe)", "starting_structure": "a calculated one from the Alexandria database"}, "ground_state": {"method": "r²SCAN+U+rVV10", "program": "our DFT code", "energy_above_hull_meV_per_atom": 90, "magnetic_order": "antiferromagnetic", "kind_of_order_is_decided_in_this_method": false}, "notes_on_the_results": {"notes": ["The remaining notes are on the crystal's structure and ground state.", "The crystal's relaxation began in space group C2/m with 11 atoms in the primitive cell, and didn't keep that symmetry.", "The magnetic order is undecided, since the lowest states are too close to rank with confidence.", "The pattern of the opposed spins is in doubt, since the order that was lowest in rougher runs seems to lack a change of structure by which the ground state gained. The gap depends on the order: in r²SCAN+U+rVV10 and on the same k-points, another state, with a net moment of 9.0 μB per formula unit, has a gap that is 0.08 eV narrower."]}, "run_times": {"this_property": ["Our DFT code, r²SCAN+U+rVV10 single point with Bader charges (22 atoms, 64 k-points, spin-polarised): 74 s on 16 vCPUs (AMD EPYC)."]}}